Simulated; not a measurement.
{"material": "Ag₃Sb on GaN(10-10)", "family": "contacts to nitride semiconductors", "design": {"semiconductor": "GaN", "face": "(10-10)", "contact": "Ag3Sb"}, "name": "Ag₃Sb on GaN(10-10)", "semiconductor": "GaN", "semiconductor_face": "(10-10)", "contact": "Ag3Sb", "contact_structure": "relaxed from COD 1510041", "contact_space_group": "Pmmn", "spin": "none, so any magnetic order is left out", "terminating_element": null, "segregated_element": null, "method": "Periodic cells of alternating semiconductor and contact, each with two interfaces and its own orientation of the contact, which takes the strain. The learned potential PET-MAD chose each cell's endings and arrangement. Our DFT code then relaxed all but the semiconductor's middle in r²SCAN (PAW, 480 eV). A barrier joins r²SCAN's Fermi level to the bulk's HSE06 band edges through the electrostatic potential in that middle, with spin–orbit coupling in the valence edge. It and the interface energy are means of the cell's two interfaces. The interface energy is against the bulk semiconductor and the strained contact, whose strain energy is the learned potential's, at the chemical potentials given, which are in the middle of any range that is left free, and against the pure element for any added atoms. That with no reservoir has each cell at the potentials that favour it least, of those that the two crystals allow. A relaxation has settled once its forces are under 0.12 eV/Å and the next step promises under 0.03 eV, or once they are under 0.35 eV/Å and two steps have gained under 0.03 eV.", "check_against_measurements": {"summary": "This method failed its comparison with measurements on such contacts. Against published electron barriers of 13 contacts on GaN and AlN, it was 1.16 eV off (root mean square), though studies of n-type and p-type layers differ by more than that among themselves. Within one study, the difference between two contacts was 1.00 eV off, which is worse than the 0.42 eV of predicting none. AlGaN₂, BN, most compounds and interface energies are unchecked. That comparison came before the search was made to favour stoichiometric faces, and a rerun of most of its cases was still worse than predicting none. The calculated gaps of GaN and AlN are 3.15 and 5.61 eV, against a measured 3.43 (Liu et al., MRS Proceedings) and 6.02 (Physical Review B 82, 075208, 2010). So these values are this method's, and aren't known to be a real contact's.", "properties": {}}, "notes": ["every interface is clean and at 0 K; the search lets the outer 3 to 4 Å of each crystal mix, which for a reactive metal can take up most or all of the contact, as that may be only 11 Å thick", "the search is short and can miss the lowest arrangement, and the barriers have no image lowering or band bending", "the k-mesh is shifted to leave out the zone's centre, so states at a band's very edge aren't sampled; a negative barrier means that the Fermi level lies in the band, and its size is rough", "VASP supplied the band edges' small steps from the k-mesh to the true extrema, and the spin–orbit shift", "in choosing the cells, any more or less N than a stoichiometric face has was priced at whichever end of the semiconductor's range of chemical potentials favours it least"], "electron_barrier_eV": 1.34, "hole_barrier_eV": 1.81, "hse06_band_gap_eV": 3.15, "interface_energy_J_per_m2": 1.44, "interface_energy_with_no_reservoir_J_per_m2": 1.44, "values_are": "means over the cells", "cells_without_a_result": 0, "barrier_standard_error_eV": 0.14, "barrier_standard_error_is": "from the 0.27 eV by which such a contact's cells usually scatter", "chemical_potentials_against_the_elements_eV": {"Ga": -0.65, "N": -0.65, "Ag": 0.04, "Sb": 0.04}, "cells": [{"contact_face": "(100)", "contact_strains_percent": [6.3, -2.3], "area_angstrom2": 33.1, "formula": "Ag19Ga32N32Sb7", "electron_barrier_eV": 1.47, "hole_barrier_eV": 1.68, "interface_energy_J_per_m2": 1.35, "k_mesh": [6, 4, 1], "largest_force_eV_per_angstrom": 0.037, "relaxation_settled": true, "thickest_mixed_layer_angstrom": 0.0, "contact_atoms": 26, "contact_atoms_over_3.6_angstrom_from_the_semiconductors": 20, "structure_from_the_learned_potential": {"lattice_angstrom": [[0.0, 5.194, 0.0], [-6.377, 0.0, 0.0], [0.001, -2.597, 38.617]], "species": ["Ag", "Ag", "Ag", "Sb", "Sb", "Ag", "Ag", "N", "N", "Ga", "Ga", "N", "Ga", "Ga", "N", "Ga", "N", "N", "Ga", "N", "N", "Ga", "Ga", "Ga", "N", "Ga", "N", "Ga", "N", "Ga", "N", "Ga", "N", "Ga", "N", "Ga", "N", "Ga", "N", "Ga", "N", "Ga", "N", "Ga", "N", "Ga", "N", "Ga", "N", "Ga", "N", "Ga", "N", "Ga", "N", "Ga", "Ga", "N", "N", "Ga", "N", "N", "Ga", "N", "Ga", "Ga", "N", "Ga", "Ga", "N", "N", "Ag", "Ag", "Sb", "Sb", "Ag", "Ag", "Ag", "Ag", "Ag", "Ag", "Sb", "Ag", "Ag", "Ag", "Sb", "Ag", "Ag", "Ag", "Sb"], "cartesian_positions_angstrom": [[-1.534, 1.115, -14.62], [-4.846, 1.112, -14.621], [-3.191, 3.626, -14.562], [-6.377, 3.636, -14.492], [-3.19, 0.295, -12.417], [-4.778, 2.701, -12.248], [-1.602, 2.697, -12.246], [-4.783, 3.241, -10.06], [-1.596, 3.24, -10.061], [-4.741, 5.135, -10.036], [-1.638, 5.134, -10.034], [-6.378, 0.64, -9.275], [-0.0, 2.6, -9.234], [-3.189, 2.602, -9.204], [-3.189, 0.655, -9.123], [-0.0, 5.178, -7.364], [-0.001, 3.225, -7.36], [-3.189, 3.234, -7.337], [-3.189, 5.182, -7.3], [-4.798, 0.639, -6.436], [-1.58, 0.639, -6.436], [-1.591, 2.597, -6.438], [-4.786, 2.598, -6.438], [-4.787, -0.002, -4.591], [-4.784, 3.238, -4.596], [-1.59, -0.002, -4.59], [-1.593, 3.238, -4.596], [0.0, 2.599, -3.682], [0.0, 0.642, -3.682], [-3.188, 2.599, -3.682], [-3.188, 0.642, -3.682], [-3.188, 0.002, -1.841], [-3.188, 3.239, -1.841], [0.0, 0.002, -1.841], [0.0, 3.239, -1.841], [-4.783, 2.599, -0.92], [-4.783, 0.642, -0.92], [-1.594, 2.599, -0.92], [-1.594, 0.642, -0.92], [-1.594, 0.002, 0.92], [-1.594, 3.239, 0.92], [-4.783, 0.002, 0.92], [-4.783, 3.239, 0.92], [-3.188, 2.599, 1.841], [-3.188, 0.642, 1.841], [0.0, 2.599, 1.841], [0.0, 0.642, 1.841], [0.0, 0.002, 3.682], [0.0, 3.239, 3.682], [-3.188, 0.002, 3.682], [-3.188, 3.239, 3.682], [-1.589, 2.598, 4.591], [-1.594, 0.643, 4.595], [-4.787, 2.598, 4.591], [-4.784, 0.643, 4.595], [-4.786, 5.201, 6.438], [-1.591, 5.201, 6.439], [-4.796, 3.243, 6.436], [-1.579, 3.243, 6.436], [-3.187, 2.594, 7.301], [-3.189, 0.646, 7.337], [-0.0, 0.637, 7.361], [0.001, 2.591, 7.365], [-3.187, 3.266, 9.122], [-3.188, 5.212, 9.205], [0.0, 5.21, 9.235], [0.001, 3.25, 9.275], [-1.636, 2.552, 10.034], [-4.737, 2.553, 10.037], [-1.595, 0.658, 10.06], [-4.783, 0.658, 10.062], [-1.602, 0.127, 12.248], [-4.775, 0.128, 12.249], [-3.186, 2.915, 12.42], [-6.373, 1.052, 14.496], [-3.183, 1.043, 14.561], [-4.846, 3.719, 14.619], [-1.531, 3.726, 14.621], [-4.787, 0.272, 16.906], [-0.001, 2.896, 16.969], [-1.59, 0.27, 16.912], [-3.187, 2.928, 16.976], [-4.78, 3.777, 19.306], [-3.189, 1.105, 19.309], [-1.598, 3.78, 19.309], [0.001, 1.057, 19.31], [-4.788, 0.265, 21.707], [-0.001, 2.889, 21.647], [-1.59, 0.264, 21.708], [-3.188, 2.923, 21.644]]}, "structure_relaxed_in_r2scan": {"lattice_angstrom": [[0.0, 5.194, 0.0], [-6.377, 0.0, 0.0], [0.002, -2.577, 38.562]], "species": ["Ag", "Ag", "Ag", "Sb", "Sb", "Ag", "Ag", "N", "N", "Ga", "Ga", "N", "Ga", "Ga", "N", "Ga", "N", "N", "Ga", "N", "N", "Ga", "Ga", "Ga", "N", "Ga", "N", "Ga", "N", "Ga", "N", "Ga", "N", "Ga", "N", "Ga", "N", "Ga", "N", "Ga", "N", "Ga", "N", "Ga", "N", "Ga", "N", "Ga", "N", "Ga", "N", "Ga", "N", "Ga", "N", "Ga", "Ga", "N", "N", "Ga", "N", "N", "Ga", "N", "Ga", "Ga", "N", "Ga", "Ga", "N", "N", "Ag", "Ag", "Sb", "Sb", "Ag", "Ag", "Ag", "Ag", "Ag", "Ag", "Sb", "Ag", "Ag", "Ag", "Sb", "Ag", "Ag", "Ag", "Sb"], "cartesian_positions_angstrom": [[-1.52, 1.12, -14.609], [-4.86, 1.119, -14.608], [-3.19, 3.604, -14.544], [-6.378, 3.685, -14.498], [-3.189, 0.316, -12.449], [-4.792, 2.659, -12.235], [-1.587, 2.66, -12.235], [-4.788, 3.249, -10.061], [-1.59, 3.249, -10.061], [-4.746, 5.134, -10.038], [-1.632, 5.134, -10.038], [-6.377, 0.65, -9.271], [-0.0, 2.61, -9.229], [-3.189, 2.613, -9.211], [-3.189, 0.665, -9.137], [-0.0, 5.183, -7.367], [-0.0, 3.233, -7.354], [-3.189, 3.24, -7.337], [-3.189, 5.187, -7.31], [-4.797, 0.643, -6.439], [-1.58, 0.643, -6.439], [-1.592, 2.602, -6.44], [-4.786, 2.602, -6.44], [-4.787, -0.001, -4.595], [-4.783, 3.239, -4.595], [-1.59, -0.001, -4.595], [-1.594, 3.239, -4.595], [0.0, 2.599, -3.682], [0.0, 0.642, -3.682], [-3.188, 2.599, -3.682], [-3.188, 0.642, -3.682], [-3.188, 0.002, -1.841], [-3.188, 3.239, -1.841], [0.0, 0.002, -1.841], [0.0, 3.239, -1.841], [-4.783, 2.599, -0.92], [-4.783, 0.642, -0.92], [-1.594, 2.599, -0.92], [-1.594, 0.642, -0.92], [-1.594, 0.002, 0.92], [-1.594, 3.239, 0.92], [-4.783, 0.002, 0.92], [-4.783, 3.239, 0.92], [-3.188, 2.599, 1.841], [-3.188, 0.642, 1.841], [0.0, 2.599, 1.841], [0.0, 0.642, 1.841], [0.0, 0.002, 3.682], [0.0, 3.239, 3.682], [-3.188, 0.002, 3.682], [-3.188, 3.239, 3.682], [-1.59, 2.597, 4.596], [-1.594, 0.643, 4.596], [-4.787, 2.597, 4.596], [-4.783, 0.643, 4.596], [-4.785, 5.203, 6.441], [-1.591, 5.203, 6.441], [-4.796, 3.244, 6.439], [-1.58, 3.244, 6.439], [-3.188, 2.595, 7.312], [-3.188, 0.648, 7.339], [0.0, 0.641, 7.356], [0.0, 2.59, 7.368], [-3.188, 3.268, 9.14], [-3.188, 5.216, 9.214], [0.0, 5.214, 9.232], [0.0, 3.253, 9.273], [-1.631, 2.544, 10.041], [-4.745, 2.544, 10.041], [-1.589, 0.659, 10.064], [-4.787, 0.659, 10.064], [-1.586, 0.08, 12.243], [-4.79, 0.081, 12.243], [-3.189, 2.928, 12.456], [-6.377, 1.102, 14.512], [-3.188, 1.025, 14.555], [-4.858, 3.732, 14.619], [-1.52, 3.732, 14.62], [-4.8, 0.252, 16.893], [0.0, 2.897, 16.949], [-1.575, 0.253, 16.893], [-3.188, 2.879, 16.999], [-4.79, 3.801, 19.292], [-3.189, 1.06, 19.291], [-1.587, 3.801, 19.291], [0.001, 1.134, 19.29], [-4.802, 0.254, 21.686], [0.0, 2.897, 21.631], [-1.575, 0.255, 21.686], [-3.188, 2.88, 21.582]]}}, {"contact_face": "(100)", "contact_strains_percent": [4.7, -0.8], "area_angstrom2": 66.2, "formula": "Ag42Ga64N64Sb14", "electron_barrier_eV": 1.23, "hole_barrier_eV": 1.93, "interface_energy_J_per_m2": 1.47, "k_mesh": [4, 4, 1], "largest_force_eV_per_angstrom": 0.066, "relaxation_settled": true, "thickest_mixed_layer_angstrom": 0.0, "contact_atoms": 56, "contact_atoms_over_3.6_angstrom_from_the_semiconductors": 40, "structure_from_the_learned_potential": {"lattice_angstrom": [[3.188, 5.194, 0.0], [-9.565, 5.194, 0.0], [1.6, 0.006, 39.068]], "species": ["Ag", "Ag", "Ag", "Ag", "Sb", "Ag", "Sb", "Ag", "Ag", "Ag", "Ag", "Sb", "Ag", "Ag", "Ag", "Sb", "Ga", "N", "N", "N", "Ga", "N", "Ga", "Ga", "N", "Ga", "N", "Ga", "N", "Ga", "Ga", "N", "Ga", "Ga", "Ga", "N", "N", "N", "N", "Ga", "N", "N", "N", "N", "Ga", "Ga", "Ga", "Ga", "Ga", "N", "Ga", "N", "Ga", "N", "Ga", "N", "Ga", "N", "Ga", "N", "Ga", "N", "Ga", "N", "Ga", "N", "Ga", "N", "Ga", "N", "Ga", "N", "Ga", "N", "Ga", "N", "Ga", "N", "Ga", "N", "Ga", "N", "Ga", "N", "Ga", "N", "Ga", "N", "Ga", "N", "Ga", "N", "Ga", "N", "Ga", "N", "Ga", "N", "Ga", "N", "Ga", "N", "Ga", "N", "Ga", "N", "Ga", "N", "Ga", "N", "Ga", "N", "Ga", "Ga", "Ga", "Ga", "N", "N", "N", "N", "Ga", "N", "N", "N", "N", "Ga", "Ga", "Ga", "N", "Ga", "Ga", "N", "Ga", "N", "Ga", "N", "Ga", "Ga", "N", "Ga", "N", "N", "N", "Ga", "Sb", "Ag", "Ag", "Ag", "Sb", "Ag", "Ag", "Ag", "Ag", "Sb", "Ag", "Sb", "Ag", "Ag", "Ag", "Ag", "Ag", "Ag", "Ag", "Ag", "Ag", "Ag", "Sb", "Sb", "Ag", "Ag", "Ag", "Ag", "Ag", "Ag", "Sb", "Sb", "Ag", "Ag", "Ag", "Ag", "Ag", "Ag", "Sb", "Sb"], "cartesian_positions_angstrom": [[-6.198, 7.338, -14.826], [1.546, 4.552, -14.86], [-0.137, 2.029, -14.812], [-4.743, 4.649, -14.787], [-7.889, 4.764, -14.757], [-1.528, 4.628, -14.76], [-3.111, 2.037, -14.703], [-3.213, 7.332, -14.747], [0.165, 5.391, -12.5], [-6.187, 5.577, -12.478], [-0.132, 0.182, -12.488], [-3.174, 5.581, -12.503], [-4.73, 8.181, -12.366], [-4.754, 2.848, -12.336], [-1.453, 2.756, -12.31], [1.572, 2.608, -12.112], [1.59, 5.194, -10.152], [-4.779, 8.461, -10.081], [-4.783, 3.242, -10.078], [-1.593, 3.239, -10.074], [-7.971, 5.155, -10.052], [1.59, 3.224, -10.058], [-1.624, 5.13, -10.021], [-4.758, 5.134, -10.023], [-0.005, 5.831, -9.226], [-3.194, 2.597, -9.238], [-6.367, 5.85, -9.21], [-3.185, 7.806, -9.229], [-0.013, 0.641, -9.202], [-6.338, 7.799, -9.201], [-0.034, 2.593, -9.185], [-3.191, 5.854, -9.152], [0.002, 5.187, -7.345], [-6.382, 10.374, -7.339], [-6.377, 5.18, -7.333], [-3.189, 3.224, -7.36], [-6.379, 8.424, -7.353], [-3.19, 8.428, -7.355], [0.004, 3.234, -7.348], [-3.19, 5.177, -7.315], [-7.974, 5.833, -6.444], [1.593, 5.835, -6.444], [-1.59, 5.831, -6.437], [-4.787, 5.834, -6.433], [-1.595, 7.791, -6.441], [-1.599, 2.6, -6.436], [-4.778, 7.792, -6.436], [-7.97, 7.789, -6.433], [-1.592, 5.193, -4.591], [-1.594, 3.237, -4.6], [1.594, 5.194, -4.594], [1.594, 3.238, -4.6], [-4.784, 5.191, -4.589], [-4.783, 3.236, -4.601], [-7.971, 5.193, -4.593], [-4.783, 8.432, -4.6], [-3.188, 2.599, -3.682], [0.0, 5.836, -3.682], [0.0, 2.599, -3.682], [0.0, 0.642, -3.682], [-3.188, 7.792, -3.682], [-3.188, 5.836, -3.682], [-6.377, 7.792, -3.682], [-6.377, 5.836, -3.682], [0.0, 5.196, -1.841], [0.0, 3.239, -1.841], [0.0, 0.002, -1.841], [-6.377, 8.433, -1.841], [-3.188, 5.196, -1.841], [-3.188, 3.239, -1.841], [-6.377, 5.196, -1.841], [-3.188, 8.433, -1.841], [-1.594, 2.599, -0.92], [1.594, 5.836, -0.92], [1.594, 2.599, -0.92], [-7.971, 5.836, -0.92], [-4.783, 2.599, -0.92], [-1.594, 5.836, -0.92], [-4.783, 7.792, -0.92], [-4.783, 5.836, -0.92], [1.594, 5.196, 0.92], [1.594, 3.239, 0.92], [-7.971, 5.196, 0.92], [-4.783, 8.433, 0.92], [-1.594, 5.196, 0.92], [-1.594, 3.239, 0.92], [-4.783, 5.196, 0.92], [-4.783, 3.239, 0.92], [0.0, 2.599, 1.841], [0.0, 0.642, 1.841], [-6.377, 7.792, 1.841], [-6.377, 5.836, 1.841], [-3.188, 2.599, 1.841], [0.0, 5.836, 1.841], [-3.188, 7.792, 1.841], [-3.188, 5.836, 1.841], [0.0, 0.002, 3.682], [-6.377, 8.433, 3.682], [-6.377, 5.196, 3.682], [-3.188, 8.433, 3.682], [0.0, 5.196, 3.682], [0.0, 3.239, 3.682], [-3.188, 5.196, 3.682], [-3.188, 3.239, 3.682], [1.594, 2.596, 4.589], [-7.972, 5.835, 4.6], [-4.78, 7.792, 4.591], [-4.783, 5.836, 4.599], [-1.594, 2.598, 4.594], [1.593, 5.837, 4.599], [-4.783, 2.599, 4.594], [-1.594, 5.837, 4.599], [-1.592, 5.199, 6.433], [1.6, 5.202, 6.436], [-4.787, 5.203, 6.436], [-7.971, 5.2, 6.441], [1.591, 3.244, 6.433], [-4.776, 8.435, 6.436], [-4.782, 3.245, 6.444], [-1.596, 3.243, 6.444], [-6.376, 7.783, 7.315], [-3.184, 5.84, 7.347], [-0.002, 5.836, 7.352], [-0.001, 0.646, 7.355], [-6.378, 5.83, 7.359], [0.001, 2.592, 7.333], [-3.192, 2.592, 7.339], [-3.185, 7.793, 7.345], [-6.376, 8.466, 9.15], [-3.222, 5.203, 9.184], [0.04, 5.216, 9.201], [-3.199, 3.251, 9.202], [-6.372, 10.417, 9.229], [0.012, 3.268, 9.21], [-6.381, 5.207, 9.237], [-3.191, 8.442, 9.225], [-7.943, 7.745, 10.017], [-4.809, 7.743, 10.023], [-1.597, 5.835, 10.057], [-1.592, 2.572, 10.053], [-4.781, 5.851, 10.073], [-7.97, 5.854, 10.077], [1.6, 5.879, 10.081], [-1.596, 7.804, 10.15], [-1.621, 5.21, 12.109], [-4.646, 5.366, 12.305], [-7.942, 5.468, 12.334], [1.649, 5.601, 12.362], [-6.351, 8.199, 12.501], [-3.332, 2.794, 12.486], [0.201, 3.0, 12.48], [-3.033, 8.007, 12.494], [-6.395, 9.945, 14.745], [-6.293, 4.648, 14.703], [-4.71, 7.236, 14.764], [-1.509, 2.178, 14.75], [-7.921, 7.257, 14.785], [-3.328, 4.631, 14.812], [-1.648, 7.152, 14.848], [0.187, 4.756, 14.823], [1.755, 5.602, 17.159], [-3.121, 8.157, 17.154], [0.178, 2.964, 17.142], [-4.693, 5.554, 17.185], [-8.009, 5.494, 17.142], [-3.265, 2.881, 17.201], [-6.387, 8.139, 17.181], [-1.635, 5.454, 17.128], [-8.043, 7.242, 19.517], [-3.26, 4.642, 19.546], [-6.438, 9.831, 19.558], [-1.656, 7.23, 19.505], [0.13, 4.719, 19.514], [-4.653, 7.314, 19.553], [-1.498, 2.106, 19.539], [-6.281, 4.701, 19.528], [1.661, 5.559, 21.908], [-3.028, 8.19, 21.903], [0.092, 2.956, 21.882], [-4.606, 5.555, 21.921], [-8.045, 5.479, 21.86], [-3.226, 2.892, 21.923], [-6.417, 8.049, 21.936], [-1.605, 5.536, 21.888]]}, "structure_relaxed_in_r2scan": {"lattice_angstrom": [[3.188, 5.194, 0.0], [-9.565, 5.194, 0.0], [1.594, 0.019, 39.021]], "species": ["Ag", "Ag", "Ag", "Ag", "Sb", "Ag", "Sb", "Ag", "Ag", "Ag", "Ag", "Sb", "Ag", "Ag", "Ag", "Sb", "Ga", "N", "N", "N", "Ga", "N", "Ga", "Ga", "N", "Ga", "N", "Ga", "N", "Ga", "Ga", "N", "Ga", "Ga", "Ga", "N", "N", "N", "N", "Ga", "N", "N", "N", "N", "Ga", "Ga", "Ga", "Ga", "Ga", "N", "Ga", "N", "Ga", "N", "Ga", "N", "Ga", "N", "Ga", "N", "Ga", "N", "Ga", "N", "Ga", "N", "Ga", "N", "Ga", "N", "Ga", "N", "Ga", "N", "Ga", "N", "Ga", "N", "Ga", "N", "Ga", "N", "Ga", "N", "Ga", "N", "Ga", "N", "Ga", "N", "Ga", "N", "Ga", "N", "Ga", "N", "Ga", "N", "Ga", "N", "Ga", "N", "Ga", "N", "Ga", "N", "Ga", "N", "Ga", "N", "Ga", "N", "Ga", "Ga", "Ga", "Ga", "N", "N", "N", "N", "Ga", "N", "N", "N", "N", "Ga", "Ga", "Ga", "N", "Ga", "Ga", "N", "Ga", "N", "Ga", "N", "Ga", "Ga", "N", "Ga", "N", "N", "N", "Ga", "Sb", "Ag", "Ag", "Ag", "Sb", "Ag", "Ag", "Ag", "Ag", "Sb", "Ag", "Sb", "Ag", "Ag", "Ag", "Ag", "Ag", "Ag", "Ag", "Ag", "Ag", "Ag", "Sb", "Sb", "Ag", "Ag", "Ag", "Ag", "Ag", "Ag", "Sb", "Sb", "Ag", "Ag", "Ag", "Ag", "Ag", "Ag", "Sb", "Sb"], "cartesian_positions_angstrom": [[-6.197, 7.283, -14.782], [1.539, 4.517, -14.828], [-0.128, 2.014, -14.783], [-4.754, 4.661, -14.825], [-7.954, 4.735, -14.761], [-1.438, 4.618, -14.744], [-3.18, 2.093, -14.7], [-3.239, 7.354, -14.738], [0.255, 5.512, -12.491], [-6.189, 5.433, -12.478], [-0.132, 0.194, -12.494], [-3.196, 5.537, -12.565], [-4.788, 8.126, -12.328], [-4.882, 2.793, -12.31], [-1.334, 2.838, -12.307], [1.638, 2.455, -12.094], [1.586, 5.196, -10.201], [-4.779, 8.488, -10.068], [-4.781, 3.246, -10.076], [-1.588, 3.253, -10.063], [-7.968, 5.194, -10.077], [1.602, 3.21, -10.082], [-1.626, 5.129, -9.981], [-4.761, 5.139, -10.027], [-0.002, 5.837, -9.223], [-3.192, 2.6, -9.239], [-6.356, 5.858, -9.191], [-3.187, 7.824, -9.224], [-0.027, 0.64, -9.203], [-6.335, 7.811, -9.193], [-0.025, 2.59, -9.19], [-3.198, 5.869, -9.154], [0.007, 5.191, -7.352], [-6.385, 10.38, -7.354], [-6.376, 5.187, -7.335], [-3.188, 3.233, -7.357], [-6.378, 8.43, -7.344], [-3.19, 8.436, -7.345], [0.008, 3.239, -7.348], [-3.193, 5.186, -7.317], [-7.977, 5.835, -6.444], [1.594, 5.839, -6.442], [-1.587, 5.833, -6.437], [-4.786, 5.839, -6.425], [-1.593, 7.793, -6.443], [-1.597, 2.603, -6.44], [-4.778, 7.796, -6.433], [-7.97, 7.79, -6.434], [-1.592, 5.194, -4.594], [-1.594, 3.238, -4.598], [1.594, 5.195, -4.597], [1.594, 3.239, -4.597], [-4.784, 5.19, -4.588], [-4.782, 3.236, -4.598], [-7.972, 5.194, -4.597], [-4.783, 8.434, -4.594], [-3.188, 2.599, -3.682], [0.0, 5.836, -3.682], [0.0, 2.599, -3.682], [0.0, 0.642, -3.682], [-3.188, 7.792, -3.682], [-3.188, 5.836, -3.682], [-6.377, 7.792, -3.682], [-6.377, 5.836, -3.682], [0.0, 5.196, -1.841], [0.0, 3.239, -1.841], [0.0, 0.002, -1.841], [-6.377, 8.433, -1.841], [-3.188, 5.196, -1.841], [-3.188, 3.239, -1.841], [-6.377, 5.196, -1.841], [-3.188, 8.433, -1.841], [-1.594, 2.599, -0.92], [1.594, 5.836, -0.92], [1.594, 2.599, -0.92], [-7.971, 5.836, -0.92], [-4.783, 2.599, -0.92], [-1.594, 5.836, -0.92], [-4.783, 7.792, -0.92], [-4.783, 5.836, -0.92], [1.594, 5.196, 0.92], [1.594, 3.239, 0.92], [-7.971, 5.196, 0.92], [-4.783, 8.433, 0.92], [-1.594, 5.196, 0.92], [-1.594, 3.239, 0.92], [-4.783, 5.196, 0.92], [-4.783, 3.239, 0.92], [0.0, 2.599, 1.841], [0.0, 0.642, 1.841], [-6.377, 7.792, 1.841], [-6.377, 5.836, 1.841], [-3.188, 2.599, 1.841], [0.0, 5.836, 1.841], [-3.188, 7.792, 1.841], [-3.188, 5.836, 1.841], [0.0, 0.002, 3.682], [-6.377, 8.433, 3.682], [-6.377, 5.196, 3.682], [-3.188, 8.433, 3.682], [0.0, 5.196, 3.682], [0.0, 3.239, 3.682], [-3.188, 5.196, 3.682], [-3.188, 3.239, 3.682], [1.593, 2.595, 4.59], [-7.971, 5.834, 4.598], [-4.78, 7.792, 4.595], [-4.782, 5.836, 4.598], [-1.595, 2.598, 4.598], [1.594, 5.838, 4.594], [-4.783, 2.599, 4.598], [-1.594, 5.837, 4.596], [-1.593, 5.197, 6.434], [1.599, 5.203, 6.434], [-4.785, 5.204, 6.441], [-7.97, 5.2, 6.444], [1.591, 3.246, 6.426], [-4.776, 8.434, 6.438], [-4.783, 3.246, 6.443], [-1.6, 3.242, 6.445], [-6.381, 7.788, 7.319], [-3.18, 5.84, 7.349], [-0.001, 5.838, 7.345], [-0.002, 0.65, 7.347], [-6.376, 5.834, 7.358], [0.001, 2.595, 7.337], [-3.196, 2.594, 7.356], [-3.181, 7.793, 7.353], [-6.386, 8.474, 9.156], [-3.214, 5.194, 9.192], [0.042, 5.222, 9.195], [-3.216, 3.244, 9.205], [-6.376, 10.429, 9.226], [0.021, 3.269, 9.193], [-6.38, 5.204, 9.241], [-3.19, 8.441, 9.224], [-7.949, 7.743, 10.028], [-4.815, 7.734, 9.984], [-1.587, 5.814, 10.084], [-1.591, 2.606, 10.08], [-4.777, 5.857, 10.065], [-7.969, 5.851, 10.077], [1.598, 5.9, 10.071], [-1.603, 7.8, 10.204], [-1.552, 5.053, 12.093], [-4.524, 5.449, 12.311], [-8.067, 5.406, 12.314], [1.592, 5.547, 12.334], [-6.377, 8.149, 12.572], [-3.332, 2.802, 12.501], [0.201, 2.851, 12.484], [-2.942, 8.123, 12.493], [-6.426, 9.97, 14.744], [-6.367, 4.705, 14.707], [-4.628, 7.23, 14.754], [-1.578, 2.155, 14.765], [-7.937, 7.276, 14.835], [-3.316, 4.626, 14.789], [-1.654, 7.131, 14.835], [0.179, 4.704, 14.786], [1.76, 5.592, 17.166], [-3.092, 8.162, 17.11], [0.157, 2.957, 17.158], [-4.692, 5.524, 17.142], [-8.017, 5.51, 17.109], [-3.267, 2.894, 17.198], [-6.345, 8.118, 17.212], [-1.563, 5.424, 17.08], [-8.042, 7.265, 19.52], [-3.259, 4.667, 19.51], [-6.458, 9.821, 19.566], [-1.674, 7.222, 19.465], [0.136, 4.706, 19.518], [-4.646, 7.302, 19.514], [-1.558, 2.126, 19.548], [-6.341, 4.724, 19.481], [1.69, 5.567, 21.921], [-3.023, 8.188, 21.862], [0.089, 2.929, 21.889], [-4.626, 5.553, 21.872], [-8.05, 5.493, 21.831], [-3.234, 2.914, 21.921], [-6.346, 8.023, 21.949], [-1.564, 5.522, 21.819]]}}, {"contact_face": "(010)", "contact_strains_percent": [-2.1, -2.3], "area_angstrom2": 49.7, "formula": "Ag32Ga48N48Sb12", "electron_barrier_eV": 1.21, "hole_barrier_eV": 1.94, "interface_energy_J_per_m2": 1.58, "k_mesh": [6, 4, 1], "largest_force_eV_per_angstrom": 0.064, "relaxation_settled": true, "thickest_mixed_layer_angstrom": 0.0, "contact_atoms": 44, "contact_atoms_over_3.6_angstrom_from_the_semiconductors": 34, "structure_from_the_learned_potential": {"lattice_angstrom": [[0.0, 5.194, 0.0], [-9.565, 0.0, 0.0], [-3.177, 2.602, 40.581]], "species": ["Ag", "Ag", "Ag", "Ag", "Ag", "Ag", "Ag", "Sb", "Sb", "Ag", "Ag", "Sb", "Ga", "Ga", "N", "N", "Ga", "N", "N", "N", "Ga", "N", "Ga", "Ga", "Ga", "Ga", "Ga", "N", "N", "N", "N", "N", "N", "Ga", "Ga", "Ga", "Ga", "N", "Ga", "N", "Ga", "N", "Ga", "N", "Ga", "N", "Ga", "N", "Ga", "N", "Ga", "N", "Ga", "N", "Ga", "N", "Ga", "N", "Ga", "N", "Ga", "N", "Ga", "N", "Ga", "N", "Ga", "N", "Ga", "N", "Ga", "N", "Ga", "N", "Ga", "N", "Ga", "N", "Ga", "N", "Ga", "N", "Ga", "N", "Ga", "Ga", "Ga", "N", "N", "N", "N", "N", "N", "Ga", "Ga", "Ga", "Ga", "Ga", "N", "N", "Ga", "N", "N", "Ga", "N", "Ga", "N", "Ga", "Sb", "Ag", "Ag", "Sb", "Sb", "Ag", "Ag", "Ag", "Ag", "Ag", "Ag", "Ag", "Sb", "Sb", "Ag", "Ag", "Ag", "Ag", "Ag", "Ag", "Sb", "Sb", "Ag", "Ag", "Ag", "Ag", "Ag", "Ag", "Sb", "Sb", "Ag", "Ag"], "cartesian_positions_angstrom": [[-5.894, 0.773, -15.828], [-1.106, 0.874, -15.733], [-3.524, 4.384, -15.671], [-8.316, 4.434, -15.551], [-3.462, 1.792, -14.45], [-1.119, 3.53, -14.228], [-6.31, 2.953, -14.127], [-7.809, 0.485, -13.032], [-4.942, 5.186, -12.894], [-8.571, 3.049, -12.343], [-4.404, 2.561, -12.023], [-1.603, 2.066, -11.961], [-1.587, 5.194, -10.122], [-7.967, 5.139, -10.088], [-1.603, 3.242, -10.121], [-7.986, 3.25, -10.084], [-4.777, 5.153, -10.051], [-4.773, 3.256, -9.97], [-6.384, 0.653, -9.238], [-9.559, 0.642, -9.216], [-6.401, 2.604, -9.237], [-3.174, 0.638, -9.195], [-9.534, 2.605, -9.194], [-3.197, 2.598, -9.145], [-6.382, 5.182, -7.359], [-9.564, 5.182, -7.346], [-3.183, 5.181, -7.33], [-0.011, 3.23, -7.351], [-6.386, 3.23, -7.36], [-3.174, 3.232, -7.32], [-4.787, 0.637, -6.451], [-7.972, 0.639, -6.45], [-1.588, 0.637, -6.44], [-4.795, 2.598, -6.438], [-7.969, 2.599, -6.437], [-1.587, 2.592, -6.415], [-4.784, -0.0, -4.597], [-4.784, 3.236, -4.602], [-1.592, -0.001, -4.59], [-1.593, 3.238, -4.591], [-7.97, 0.0, -4.598], [-7.973, 3.237, -4.602], [-6.377, 2.599, -3.682], [-6.377, 0.642, -3.682], [-3.188, 2.599, -3.682], [-3.188, 0.642, -3.682], [0.0, 2.599, -3.682], [0.0, 0.642, -3.682], [-3.188, 0.002, -1.841], [-3.188, 3.239, -1.841], [0.0, 0.002, -1.841], [0.0, 3.239, -1.841], [-6.377, 0.002, -1.841], [-6.377, 3.239, -1.841], [-4.783, 2.599, -0.92], [-4.783, 0.642, -0.92], [-1.594, 2.599, -0.92], [-1.594, 0.642, -0.92], [-7.971, 2.599, -0.92], [-7.971, 0.642, -0.92], [-1.594, 0.002, 0.92], [-1.594, 3.239, 0.92], [-7.971, 0.002, 0.92], [-7.971, 3.239, 0.92], [-4.783, 0.002, 0.92], [-4.783, 3.239, 0.92], [-3.188, 2.599, 1.841], [-3.188, 0.642, 1.841], [0.0, 2.599, 1.841], [0.0, 0.642, 1.841], [-6.377, 2.599, 1.841], [-6.377, 0.642, 1.841], [0.0, 0.002, 3.682], [0.0, 3.239, 3.682], [-6.377, 0.002, 3.682], [-6.377, 3.239, 3.682], [-3.188, 0.002, 3.682], [-3.188, 3.239, 3.682], [-1.593, 2.599, 4.598], [-1.596, 0.642, 4.601], [-7.972, 2.599, 4.598], [-7.972, 0.642, 4.601], [-4.781, 2.598, 4.59], [-4.781, 0.643, 4.59], [-4.775, 5.195, 6.415], [-1.592, 5.201, 6.436], [-7.983, 5.201, 6.437], [-4.776, 3.24, 6.439], [-1.594, 3.242, 6.449], [-7.974, 3.241, 6.45], [-6.362, 0.643, 7.32], [-3.199, 0.641, 7.35], [-0.009, 0.641, 7.358], [-6.37, 2.592, 7.33], [-3.186, 2.593, 7.346], [-0.003, 2.594, 7.359], [-6.386, 5.207, 9.146], [-3.157, 5.214, 9.192], [-6.362, 3.247, 9.194], [-3.181, 3.251, 9.215], [-0.023, 5.214, 9.234], [-0.004, 3.263, 9.237], [-7.962, 0.673, 9.97], [-7.964, 2.57, 10.053], [-1.608, 0.667, 10.079], [-1.588, 2.557, 10.086], [-4.791, 0.66, 10.121], [-4.774, 2.61, 10.123], [-4.788, 4.673, 11.96], [-7.583, 5.178, 12.022], [-2.19, 0.462, 12.332], [-8.136, 2.61, 12.893], [-1.44, 3.094, 13.03], [-9.493, 0.368, 14.118], [-4.296, 0.96, 14.216], [-6.635, 4.404, 14.443], [-1.927, 1.859, 15.547], [-6.696, 1.803, 15.667], [-4.281, 3.491, 15.725], [-9.064, 3.383, 15.82], [-9.104, 0.834, 17.082], [-4.262, 0.886, 17.057], [-1.902, 4.335, 17.149], [-6.666, 4.324, 17.261], [-1.882, 1.777, 18.709], [-6.67, 1.756, 18.762], [-9.072, 3.406, 18.798], [-4.26, 3.393, 18.763], [-1.909, 4.274, 20.287], [-6.651, 4.286, 20.287], [-9.085, 0.883, 20.285], [-4.248, 0.886, 20.286], [-9.076, 3.405, 21.774], [-4.262, 3.392, 21.808], [-1.883, 1.774, 21.868], [-6.673, 1.753, 21.809], [-9.104, 0.827, 23.488], [-4.268, 0.876, 23.518], [-1.905, 4.326, 23.43], [-6.67, 4.313, 23.314]]}, "structure_relaxed_in_r2scan": {"lattice_angstrom": [[0.0, 5.194, 0.0], [-9.565, 0.0, 0.0], [-3.253, 2.582, 40.559]], "species": ["Ag", "Ag", "Ag", "Ag", "Ag", "Ag", "Ag", "Sb", "Sb", "Ag", "Ag", "Sb", "Ga", "Ga", "N", "N", "Ga", "N", "N", "N", "Ga", "N", "Ga", "Ga", "Ga", "Ga", "Ga", "N", "N", "N", "N", "N", "N", "Ga", "Ga", "Ga", "Ga", "N", "Ga", "N", "Ga", "N", "Ga", "N", "Ga", "N", "Ga", "N", "Ga", "N", "Ga", "N", "Ga", "N", "Ga", "N", "Ga", "N", "Ga", "N", "Ga", "N", "Ga", "N", "Ga", "N", "Ga", "N", "Ga", "N", "Ga", "N", "Ga", "N", "Ga", "N", "Ga", "N", "Ga", "N", "Ga", "N", "Ga", "N", "Ga", "Ga", "Ga", "N", "N", "N", "N", "N", "N", "Ga", "Ga", "Ga", "Ga", "Ga", "N", "N", "Ga", "N", "N", "Ga", "N", "Ga", "N", "Ga", "Sb", "Ag", "Ag", "Sb", "Sb", "Ag", "Ag", "Ag", "Ag", "Ag", "Ag", "Ag", "Sb", "Sb", "Ag", "Ag", "Ag", "Ag", "Ag", "Ag", "Sb", "Sb", "Ag", "Ag", "Ag", "Ag", "Ag", "Ag", "Sb", "Sb", "Ag", "Ag"], "cartesian_positions_angstrom": [[-5.81, 0.771, -15.834], [-1.069, 0.881, -15.725], [-3.43, 4.387, -15.717], [-8.27, 4.456, -15.533], [-3.415, 1.782, -14.437], [-1.082, 3.577, -14.21], [-6.341, 2.89, -14.098], [-7.826, 0.462, -12.963], [-4.938, 5.138, -12.923], [-8.591, 3.04, -12.332], [-4.406, 2.543, -12.025], [-1.615, 2.069, -11.959], [-1.592, 5.206, -10.125], [-7.969, 5.15, -10.095], [-1.612, 3.254, -10.116], [-7.99, 3.258, -10.072], [-4.782, 5.156, -10.066], [-4.779, 3.258, -9.98], [-6.383, 0.657, -9.229], [-9.563, 0.652, -9.211], [-6.405, 2.608, -9.235], [-3.182, 0.648, -9.192], [-9.539, 2.614, -9.192], [-3.207, 2.608, -9.144], [-6.382, 5.184, -7.364], [-9.564, 5.189, -7.352], [-3.186, 5.188, -7.336], [-0.013, 3.238, -7.344], [-6.387, 3.235, -7.352], [-3.176, 3.239, -7.314], [-4.789, 0.641, -6.447], [-7.972, 0.642, -6.446], [-1.59, 0.641, -6.437], [-4.797, 2.6, -6.437], [-7.971, 2.6, -6.438], [-1.589, 2.595, -6.416], [-4.785, -0.0, -4.598], [-4.784, 3.239, -4.597], [-1.593, -0.001, -4.592], [-1.593, 3.24, -4.587], [-7.971, -0.0, -4.599], [-7.973, 3.238, -4.598], [-6.377, 2.599, -3.682], [-6.377, 0.642, -3.682], [-3.188, 2.599, -3.682], [-3.188, 0.642, -3.682], [0.0, 2.599, -3.682], [0.0, 0.642, -3.682], [-3.188, 0.002, -1.841], [-3.188, 3.239, -1.841], [0.0, 0.002, -1.841], [0.0, 3.239, -1.841], [-6.377, 0.002, -1.841], [-6.377, 3.239, -1.841], [-4.783, 2.599, -0.92], [-4.783, 0.642, -0.92], [-1.594, 2.599, -0.92], [-1.594, 0.642, -0.92], [-7.971, 2.599, -0.92], [-7.971, 0.642, -0.92], [-1.594, 0.002, 0.92], [-1.594, 3.239, 0.92], [-7.971, 0.002, 0.92], [-7.971, 3.239, 0.92], [-4.783, 0.002, 0.92], [-4.783, 3.239, 0.92], [-3.188, 2.599, 1.841], [-3.188, 0.642, 1.841], [0.0, 2.599, 1.841], [0.0, 0.642, 1.841], [-6.377, 2.599, 1.841], [-6.377, 0.642, 1.841], [0.0, 0.002, 3.682], [0.0, 3.239, 3.682], [-6.377, 0.002, 3.682], [-6.377, 3.239, 3.682], [-3.188, 0.002, 3.682], [-3.188, 3.239, 3.682], [-1.594, 2.598, 4.6], [-1.596, 0.642, 4.597], [-7.973, 2.598, 4.599], [-7.972, 0.643, 4.596], [-4.782, 2.597, 4.592], [-4.782, 0.644, 4.586], [-4.778, 5.195, 6.416], [-1.595, 5.201, 6.438], [-7.987, 5.201, 6.437], [-4.779, 3.242, 6.437], [-1.596, 3.243, 6.446], [-7.978, 3.242, 6.446], [-6.366, 0.647, 7.312], [-3.203, 0.644, 7.343], [-0.011, 0.642, 7.352], [-6.376, 2.595, 7.335], [-3.188, 2.596, 7.352], [-0.007, 2.591, 7.364], [-6.398, 5.21, 9.143], [-3.163, 5.217, 9.192], [-6.373, 3.25, 9.191], [-3.188, 3.254, 9.21], [-0.03, 5.211, 9.236], [-0.009, 3.26, 9.228], [-7.969, 0.666, 9.979], [-7.973, 2.564, 10.063], [-1.616, 0.667, 10.073], [-1.595, 2.559, 10.095], [-4.802, 0.662, 10.115], [-4.783, 2.614, 10.123], [-4.81, 4.67, 11.957], [-7.596, 5.155, 12.028], [-2.224, 0.453, 12.335], [-8.138, 2.554, 12.918], [-1.46, 3.069, 12.964], [-9.534, 0.309, 14.099], [-4.292, 0.986, 14.207], [-6.622, 4.382, 14.441], [-1.918, 1.86, 15.532], [-6.65, 1.79, 15.715], [-4.286, 3.475, 15.732], [-9.029, 3.373, 15.834], [-9.1, 0.823, 17.055], [-4.204, 0.843, 17.082], [-1.883, 4.299, 17.125], [-6.635, 4.322, 17.257], [-1.838, 1.813, 18.682], [-6.642, 1.788, 18.751], [-9.041, 3.436, 18.801], [-4.231, 3.396, 18.775], [-1.889, 4.318, 20.282], [-6.637, 4.333, 20.281], [-9.072, 0.931, 20.282], [-4.196, 0.919, 20.278], [-9.05, 3.43, 21.761], [-4.24, 3.392, 21.789], [-1.848, 1.81, 21.882], [-6.65, 1.784, 21.807], [-9.124, 0.805, 23.508], [-4.23, 0.835, 23.473], [-1.911, 4.29, 23.446], [-6.658, 4.312, 23.306]]}}, {"contact_face": "(001)", "contact_strains_percent": [6.3, 6.3], "area_angstrom2": 33.1, "formula": "Ag18Ga32N32Sb6", "electron_barrier_eV": 1.45, "hole_barrier_eV": 1.7, "interface_energy_J_per_m2": 1.37, "k_mesh": [6, 4, 1], "largest_force_eV_per_angstrom": 0.076, "relaxation_settled": true, "thickest_mixed_layer_angstrom": 0.0, "contact_atoms": 24, "contact_atoms_over_3.6_angstrom_from_the_semiconductors": 16, "structure_from_the_learned_potential": {"lattice_angstrom": [[0.0, 5.194, 0.0], [-6.377, 0.0, 0.0], [-3.175, 0.024, 37.057]], "species": ["Ag", "Ag", "Sb", "Ag", "Ag", "Sb", "Ag", "Ag", "Ga", "Ga", "N", "N", "N", "Ga", "Ga", "N", "Ga", "Ga", "N", "N", "N", "N", "Ga", "Ga", "Ga", "N", "Ga", "N", "Ga", "N", "Ga", "N", "Ga", "N", "Ga", "N", "Ga", "N", "Ga", "N", "Ga", "N", "Ga", "N", "Ga", "N", "Ga", "N", "Ga", "N", "Ga", "N", "Ga", "N", "Ga", "N", "Ga", "Ga", "N", "N", "N", "N", "Ga", "Ga", "N", "Ga", "Ga", "N", "N", "N", "Ga", "Ga", "Ag", "Ag", "Sb", "Ag", "Ag", "Sb", "Ag", "Ag", "Ag", "Ag", "Sb", "Ag", "Ag", "Sb", "Ag", "Ag"], "cartesian_positions_angstrom": [[-4.866, 5.245, -15.256], [-1.538, 5.243, -15.251], [-3.194, 2.84, -14.578], [-0.012, 2.658, -14.427], [-3.214, 0.068, -12.858], [-0.01, 0.18, -12.672], [-4.706, 2.498, -12.135], [-1.693, 2.5, -12.137], [-1.573, 5.137, -10.055], [-4.803, 5.138, -10.054], [-1.598, 3.248, -10.038], [-4.781, 3.249, -10.037], [-3.188, 0.647, -9.247], [-3.189, 2.606, -9.2], [-0.0, 2.608, -9.2], [-0.0, 0.656, -9.186], [-3.188, 5.18, -7.352], [-0.0, 5.183, -7.33], [-3.189, 3.23, -7.342], [-0.001, 3.235, -7.34], [-4.778, 0.64, -6.445], [-1.6, 0.64, -6.445], [-1.594, 2.6, -6.432], [-4.783, 2.6, -6.432], [-4.781, -0.0, -4.596], [-4.783, 3.238, -4.596], [-1.596, -0.0, -4.596], [-1.595, 3.238, -4.596], [0.0, 2.599, -3.682], [0.0, 0.642, -3.682], [-3.188, 2.599, -3.682], [-3.188, 0.642, -3.682], [-3.188, 0.002, -1.841], [-3.188, 3.239, -1.841], [0.0, 0.002, -1.841], [0.0, 3.239, -1.841], [-4.783, 2.599, -0.92], [-4.783, 0.642, -0.92], [-1.594, 2.599, -0.92], [-1.594, 0.642, -0.92], [-1.594, 0.002, 0.92], [-1.594, 3.239, 0.92], [-4.783, 0.002, 0.92], [-4.783, 3.239, 0.92], [-3.188, 2.599, 1.841], [-3.188, 0.642, 1.841], [0.0, 2.599, 1.841], [0.0, 0.642, 1.841], [0.0, 0.002, 3.682], [0.0, 3.239, 3.682], [-3.188, 0.002, 3.682], [-3.188, 3.239, 3.682], [-1.595, 2.599, 4.596], [-1.595, 0.643, 4.595], [-4.78, 2.599, 4.596], [-4.783, 0.643, 4.595], [-1.594, 5.203, 6.432], [-4.782, 5.203, 6.432], [-4.776, 3.244, 6.444], [-1.599, 3.244, 6.445], [-0.0, 0.647, 7.339], [-3.188, 0.642, 7.342], [0.002, 2.595, 7.33], [-3.187, 2.592, 7.353], [-6.375, 3.266, 9.183], [0.001, 5.218, 9.2], [-3.188, 5.216, 9.2], [-3.187, 3.257, 9.247], [-1.597, 0.666, 10.038], [-4.78, 0.666, 10.037], [-1.57, 2.554, 10.051], [-4.802, 2.555, 10.053], [-4.7, 5.141, 12.144], [-1.684, 5.148, 12.146], [-6.376, 2.811, 12.665], [-3.186, 2.719, 12.857], [-6.379, 5.285, 14.434], [-3.187, 0.288, 14.582], [-4.852, 2.687, 15.249], [-1.519, 2.687, 15.25], [-4.872, 0.074, 16.901], [-1.506, 0.082, 16.906], [-6.372, 2.765, 17.685], [-3.183, 2.724, 17.64], [-6.374, 0.117, 19.419], [-3.188, 0.173, 19.372], [-4.69, 2.672, 20.153], [-1.678, 2.667, 20.158]]}, "structure_relaxed_in_r2scan": {"lattice_angstrom": [[0.0, 5.194, 0.0], [-6.377, 0.0, 0.0], [-3.176, -0.017, 37.101]], "species": ["Ag", "Ag", "Sb", "Ag", "Ag", "Sb", "Ag", "Ag", "Ga", "Ga", "N", "N", "N", "Ga", "Ga", "N", "Ga", "Ga", "N", "N", "N", "N", "Ga", "Ga", "Ga", "N", "Ga", "N", "Ga", "N", "Ga", "N", "Ga", "N", "Ga", "N", "Ga", "N", "Ga", "N", "Ga", "N", "Ga", "N", "Ga", "N", "Ga", "N", "Ga", "N", "Ga", "N", "Ga", "N", "Ga", "N", "Ga", "Ga", "N", "N", "N", "N", "Ga", "Ga", "N", "Ga", "Ga", "N", "N", "N", "Ga", "Ga", "Ag", "Ag", "Sb", "Ag", "Ag", "Sb", "Ag", "Ag", "Ag", "Ag", "Sb", "Ag", "Ag", "Sb", "Ag", "Ag"], "cartesian_positions_angstrom": [[-4.88, 5.21, -15.315], [-1.52, 5.214, -15.311], [-3.197, 2.956, -14.542], [-0.009, 2.646, -14.418], [-3.207, 0.058, -12.826], [-0.009, 0.168, -12.73], [-4.696, 2.442, -12.116], [-1.699, 2.441, -12.117], [-1.575, 5.141, -10.064], [-4.802, 5.142, -10.063], [-1.6, 3.257, -10.033], [-4.78, 3.257, -10.033], [-3.189, 0.655, -9.239], [-3.189, 2.618, -9.199], [-0.001, 2.616, -9.204], [-0.0, 0.663, -9.188], [-3.189, 5.184, -7.356], [-0.0, 5.188, -7.339], [-3.189, 3.238, -7.331], [-0.001, 3.241, -7.332], [-4.779, 0.644, -6.443], [-1.599, 0.644, -6.443], [-1.594, 2.603, -6.434], [-4.784, 2.603, -6.434], [-4.781, -0.001, -4.598], [-4.783, 3.239, -4.59], [-1.596, -0.001, -4.598], [-1.594, 3.239, -4.59], [0.0, 2.599, -3.682], [0.0, 0.642, -3.682], [-3.188, 2.599, -3.682], [-3.188, 0.642, -3.682], [-3.188, 0.002, -1.841], [-3.188, 3.239, -1.841], [0.0, 0.002, -1.841], [0.0, 3.239, -1.841], [-4.783, 2.599, -0.92], [-4.783, 0.642, -0.92], [-1.594, 2.599, -0.92], [-1.594, 0.642, -0.92], [-1.594, 0.002, 0.92], [-1.594, 3.239, 0.92], [-4.783, 0.002, 0.92], [-4.783, 3.239, 0.92], [-3.188, 2.599, 1.841], [-3.188, 0.642, 1.841], [0.0, 2.599, 1.841], [0.0, 0.642, 1.841], [0.0, 0.002, 3.682], [0.0, 3.239, 3.682], [-3.188, 0.002, 3.682], [-3.188, 3.239, 3.682], [-1.596, 2.597, 4.598], [-1.594, 0.643, 4.59], [-4.781, 2.597, 4.598], [-4.783, 0.643, 4.59], [-1.593, 5.204, 6.434], [-4.783, 5.204, 6.433], [-4.778, 3.244, 6.442], [-1.598, 3.244, 6.442], [0.0, 0.649, 7.33], [-3.188, 0.645, 7.33], [0.0, 2.596, 7.338], [-3.188, 2.592, 7.356], [-6.376, 3.266, 9.187], [0.0, 5.219, 9.202], [-3.188, 5.222, 9.198], [-3.188, 3.259, 9.239], [-1.597, 0.668, 10.029], [-4.778, 0.668, 10.03], [-1.574, 2.552, 10.061], [-4.802, 2.552, 10.062], [-4.686, 5.072, 12.122], [-1.692, 5.074, 12.122], [-6.376, 2.788, 12.721], [-3.188, 2.687, 12.826], [-6.377, 5.263, 14.417], [-3.186, 0.38, 14.54], [-4.866, 2.634, 15.305], [-1.508, 2.635, 15.304], [-4.836, 0.04, 16.871], [-1.539, 0.041, 16.873], [-6.375, 2.881, 17.732], [-3.186, 2.774, 17.66], [-6.373, 0.16, 19.434], [-3.187, 0.285, 19.359], [-4.727, 2.622, 20.222], [-1.645, 2.621, 20.221]]}}], "run_times": ["structure search with the learned potential PET-MAD, 4 runs (88 to 184 atoms): 261 to 581 s each on 16 vCPUs (AMD EPYC, Intel Xeon).", "r²SCAN relaxation in our DFT code, 4 runs (88 to 184 atoms): 79 to 361 s each on 16 vCPUs (AMD EPYC, Intel Xeon).", "r²SCAN single point in our DFT code (90 atoms): 204 s on 16 vCPUs (AMD EPYC).", "r²SCAN single point in our DFT code, 3 runs (88 to 184 atoms): 132 to 375 s each on 16 vCPUs (AMD EPYC, Intel Xeon)."]}